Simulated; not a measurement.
{"formula": "La3Tl5", "space_group": "Cmcm", "property": "orbital make-up of the electronic states", "method": {"name": "r²SCAN, with Löwdin's projections of the states", "program": "our DFT code", "known_error": "In our tests on 61 crystals, our DFT code and VASP agreed within 0.05 eV on a centre and 1 point on a share nine times in ten, but another choice of orbitals often changes a share by 10 to 60% of itself, and typically moves a centre by 0.1 eV, or by 0.3 for an early metal's d and 0.7 for a metal's p."}, "notes": ["Our DFT code projects the states on free atoms' orbitals, made orthogonal by Löwdin's method, and our own script averages over energy, so counts and shares are approximate.", "A shell's centre is the mean energy of the middle 80% of its filled states, over all its element's atoms, and its marks are the means around their 10% and 90% points. Its count includes its share of the bonds, so a formally empty shell has one too.", "Energies are from the Fermi level, and states are counted down to −12 eV, or −17 for La 5d, Tl 6s and Tl 6p. A shell may have gaps between its marks, so its centre is a mean and needn't be a level. Weight in a distant band can pull a mark far out, and the centre too.", "Densities of states are of both spins, and are converged to about 5%, except beside narrow peaks and in dips. Those at the Fermi level are averaged over about 0.1 eV, so beside a steep edge they take in its tail.", "The rest of the states lies in shells that aren't named, such as most elements' outer s, or in no orbital, as between the atoms. Most metals' empty p shells aren't projected on, so their neighbours' counts and shares take in part of that weight.", "The d shell of La is wide enough to take in part of the neighbours' states, so its weight in the filled states and at the Fermi level can be too high.", "The f shell of La is empty in the free atom, so its count is mixed in from other states, and its weight in the filled states and at the Fermi level depends much on the projection.", "These states are calculated without spin–orbit coupling, which would split Tl 6p."], "structure": {"cell": {"a": 10.523, "b": 8.514, "c": 10.778}, "sites": [["La", "4c", 0, 0.1308, 0.25], ["La", "8e", 0.2965, 0, 0], ["Tl", "4c", 0, 0.512, 0.25], ["Tl", "8f", 0, 0.1942, 0.5476], ["Tl", "8g", 0.2132, 0.79, 0.25]], "relaxed_in": "r²SCAN", "starting_structure": "a calculated one from the Materials Project"}, "values": {"filled_shells": {"La 5d": {"electrons_per_atom": 2.1, "centre_eV": -1.75, "lower_mark_eV": -6.8, "upper_mark_eV": -0.2}, "La 4f": {"electrons_per_atom": 0.1, "centre_eV": -1.14, "lower_mark_eV": -5.5, "upper_mark_eV": -0.1}, "Tl 6s": {"electrons_per_atom": 1.3, "centre_eV": -6.33, "lower_mark_eV": -8.5, "upper_mark_eV": -4.1}, "Tl 6p": {"electrons_per_atom": 1.9, "centre_eV": -1.84, "lower_mark_eV": -6.7, "upper_mark_eV": -0.4}}, "states_at_the_fermi_level_per_eV_per_atom": 0.6, "mean_states_per_eV_per_atom_in_ranges_from_the_fermi_level": {"−1.5 to 0 eV": 0.85, "−0.3 to 0 eV": 0.79, "0 to 0.3 eV": 0.56, "0 to 1.5 eV": 0.71}, "shares_at_the_fermi_level_percent": {"La 5d": 53, "Tl 6p": 36, "La 4f": 5, "Tl 6s": 3, "the rest": 3}, "states_at_the_fermi_level_per_eV_per_atom_of_its_element": {"La 5d": 0.84, "La 4f": 0.088, "Tl 6s": 0.027, "Tl 6p": 0.34}}, "ground_state": {"method": "r²SCAN", "program": "our DFT code", "energy_above_hull_meV_per_atom": 0, "magnetic_order": "none"}, "notes_on_the_results": {"notes": ["Within 1.5 eV of the Fermi level the density of states, per eV and atom and averaged over about 0.1 eV, is highest (1.60) at the upper end of that range. Within 1.5 eV of the Fermi level it is lowest (0.47) at the lower end of that range."]}, "run_times": {"this_property": ["Our DFT code, r²SCAN single point with density of states (16 atoms, 144 k-points, 600-point k-mesh for the density of states): 64 s on 16 vCPUs (AMD EPYC)."]}}